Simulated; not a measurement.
{"formula": "NiCu3", "space_group": "Imm2", "property": "relaxed structure and formation energy", "method": {"name": "r²SCAN", "program": "dft", "known_error": "On alloys and other crystals with few anions or none in our tests, it missed measured formation enthalpies by 0.05 eV per atom and volumes by 1.5% on average. Its competing phases and elements may have used one too. Put on one zero, their energies agreed within 0.13 meV per atom in nine of ten, but about one magnetic run in fifty ended in another state."}, "notes": ["A learned potential took the relaxation's first steps, and DFT finished it. No distortion of lower symmetry was looked for, except any that an order of spins or orbitals brings, so the crystal may be unstable against one.", "The hull is built from a list of measured and predicted phases of these elements, in the same method. Most of those were relaxed by a learned potential and then loosely by DFT, which in a few left the potential's cell as it was.", "In our tests the cohesive energies of 22 transition metals missed by 0.4 eV per atom on average, and a compound carries its elements' errors in proportion.", "The states at the Fermi level are averaged over about 0.1 eV.", "A label such as Cu1 counts that element's sites, in the structure's order.", "The formation energy is relative to ferromagnetic fcc Ni and fcc Cu."], "caution": "Some of these results are doubtful; see the notes after them.", "structure": {"cell": {"a": 2.499, "b": 8.241, "c": 4.329}, "sites": [["Ni", "2a", 0, 0, 0], ["Cu", "2b", 0, 0.5, 0.0012], ["Cu", "4d", 0, 0.2517, 0.6658]], "relaxed_in": "r²SCAN", "before_relaxation": {"source": "a calculated one from the Alexandria database", "space_group": "Imm2", "cell": {"a": 2.534, "b": 8.346, "c": 4.39}, "sites": [["Ni", "2a", 0, 0, 0], ["Cu", "2b", 0, 0.5, 0.0012], ["Cu", "4d", 0, 0.2519, 0.6668]]}}, "values": {"formation_energy_eV_per_atom": 0.039, "energy_above_hull_meV_per_atom": 39, "cohesive_energy_eV_per_atom": 4.04, "band_gap_eV": 0.0, "states_at_fermi_level_per_eV_per_atom": 0.49, "unenhanced_sommerfeld_coefficient_mJ_per_K2_per_mol_of_atoms": 1.15, "density_g_per_cm3": 9.29, "volume_Å3_per_atom": 11.15, "magnetic_order": "none", "dimensions_of_bonding": 3, "is_polar": true, "nearest_neighbours_Å": {"Cu–Cu": 2.5, "Ni–Cu": 2.5}, "neighbours": {"Ni": "10 Cu (8 at 2.50 and 2 at 2.53 Å) and 2 Ni at 2.50 Å [anticuboctahedron]", "Cu1": "4 Ni at 2.50 Å and 8 Cu (2 at 2.50, 2 at 2.51 and 4 at 2.52 Å) [anticuboctahedron]", "Cu2": "9 Cu (6 at 2.50, 1 at 2.51 and 2 at 2.52 Å) and 3 Ni (2 at 2.50 and 1 at 2.53 Å) [anticuboctahedron]"}, "lowest_mixture_of_other_formulas": [{"formula": "Cu", "share_of_atoms": 0.75}, {"formula": "Ni", "share_of_atoms": 0.25}], "energy_above_that_mixture_meV_per_atom": 39}, "measured": ["Measured on Cu0.75Ni0.25 (alloy, Fm-3m): band gap 0 eV (metallic, no gap)."], "notes_on_the_results": {"notes": ["Another structure of this formula, one built by analogy with a form of PdCu₃, in space group P4/mmm, lies 14 meV per atom below the crystal. That structure has a formation energy of 0.025 eV per atom and 11.1 Å³ per atom, and is listed with 28 atoms in its primitive cell. On its own mesh of k-points, that structure's gap is zero in r²SCAN.", "No lower state came from starting with parallel or opposed spins."]}, "run_times": {"relaxation_and_ground_state": ["The learned potential PET-OMat, first guess at the structure, which DFT may not use (4 atoms): 10 s on 4 vCPUs (Intel Xeon).", "r²SCAN single point, 9 runs: from 8 s (4 atoms, 192 k-points, spin-polarised) to 43 s (8 atoms, 384 k-points, spin-polarised, light settings) on 4 vCPUs (AMD EPYC), summing to 3.7 min.", "r²SCAN relaxation (4 atoms, 960 k-points, 6 steps): 18 s on 4 vCPUs (AMD EPYC).", "r²SCAN relaxation (4 atoms, 5,184 k-points, 6 steps): 29 s on 16 vCPUs (AMD EPYC).", "r²SCAN single point with band energies (4 atoms, 1,024 k-points, bands at 766 k-points): 30 s on 4 vCPUs (AMD EPYC).", "Together these used 27 vCPU-minutes."]}}